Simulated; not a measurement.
{"formula": "CaAgZn2F8", "space_group": "I-4m2", "property": "Bader charges", "method": {"name": "r²SCAN, with Bader's analysis of the density", "program": "our DFT code", "known_error": "In our tests on over 100 crystals, our DFT code's and VASP's mean charges of an element differed by 0.01 e in the median, and by about 0.3 e at most, in perchlorates, where our DFT code's match a calculation with all the electrons."}, "notes": ["Sites are numbered by element in the order of the structure's list, and are given only where an element's atoms differ by 0.05 e or more.", "A Bader charge is not an oxidation state: in a salt it's usually smaller, and in an alloy it also counts how the atoms share the space.", "Our own script averages the atoms' charges, and gives any maximum of the density on a bond between two like atoms of a non-metal or metalloid to those atoms.", "The remaining notes are on the crystal's structure and ground state.", "r²SCAN can choose the wrong magnetic order, or give one to a crystal that really has none."], "caution": "The crystal's structure or ground state is in some doubt; see the notes after the results.", "values": {"mean_charges_e": {"Ag": 1.34, "Ca": 1.7, "Zn": 1.48, "F": -0.75}, "charges_of_unlike_sites_e": {"F1": -0.78, "F2": -0.72}, "mean_basin_volumes_Å3": {"Ag": 14.4, "Ca": 11.1, "Zn": 11.7, "F": 15.3}}, "structure": {"cell": {"a": 7.02, "c": 6.968}, "sites": [["Ag", "2a", 0, 0, 0], ["Ca", "2c", 0, 0.5, 0.25], ["Zn", "2b", 0, 0, 0.5], ["Zn", "2d", 0, 0.5, 0.75], ["F", "8i", 0.1926, 0, 0.687], ["F", "8i", 0.3085, 0, 0.0552]], "relaxed_in": "r²SCAN", "starting_structure": "a calculated one from the Alexandria database"}, "ground_state": {"method": "r²SCAN", "program": "our DFT code", "energy_above_hull_meV_per_atom": 127, "magnetic_order": "antiferromagnetic"}, "notes_on_the_results": {"notes": ["The remaining notes are on the crystal's structure and ground state.", "Without a U, the gap in r²SCAN of a compound with moments on an open d shell can be several times too narrow."]}, "run_times": {"this_property": ["Our DFT code, r²SCAN single point with Bader charges (24 atoms, 128 k-points, spin-polarised): 57 s on 16 vCPUs (AMD EPYC)."]}}